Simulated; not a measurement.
{"formula": "K2Co3S4", "space_group": "Fmmm", "property": "orbital make-up of the electronic states", "method": {"name": "r²SCAN, with Löwdin's projections of the states", "program": "our DFT code", "known_error": "In our tests on 61 crystals, our DFT code and VASP agreed within 0.05 eV on a centre and 1 point on a share nine times in ten, but another choice of orbitals often changes a share by 10 to 60% of itself, and typically moves a centre by 0.1 eV, or by 0.3 for an early metal's d and 0.7 for a metal's p."}, "notes": ["Our DFT code projects the states on free atoms' orbitals, made orthogonal by Löwdin's method, and our own script averages over energy, so counts and shares are approximate.", "A shell's centre is the mean energy of the middle 80% of its filled states, over all its element's atoms, and its marks are the means around their 10% and 90% points. Its count includes its share of the bonds, so a formally empty shell has one too.", "Energies are from the valence-band top, and states are counted down to −12 eV, or −17 for K 3p and S 3p. A shell may have gaps between its marks, so its centre is a mean and needn't be a level. Weight in a distant band can pull a mark far out, and the centre too.", "The shares of the highest filled and the lowest empty state are means over any states that are degenerate with them. Those within 0.3 eV can differ, since a flatter band nearby can outweigh that state.", "The rest of the states lies in shells that aren't named, such as most elements' outer s, or in no orbital, as between the atoms. Most metals' empty p shells aren't projected on, so their neighbours' counts and shares take in part of that weight.", "The remaining notes are on the crystal's structure and ground state.", "r²SCAN can choose the wrong magnetic order, or give one to a crystal that really has none."], "caution": "The crystal's structure or ground state is in some doubt; see the notes after the results.", "values": {"filled_shells": {"K 3p": {"electrons_per_atom": 6.0, "centre_eV": -14.17, "lower_mark_eV": -14.4, "upper_mark_eV": -13.9}, "Co 3d": {"electrons_per_atom": 7.7, "centre_eV": -1.42, "lower_mark_eV": -4.2, "upper_mark_eV": -0.3}, "S 3p": {"electrons_per_atom": 4.7, "centre_eV": -3.69, "lower_mark_eV": -5.6, "upper_mark_eV": -1.2}}, "shares_within_0.3_eV_of_the_valence_band_top_percent": {"Co 3d": 84, "S 3p": 12, "the rest": 4}, "shares_within_0.3_eV_of_the_conduction_band_bottom_percent": {"Co 3d": 63, "S 3p": 29, "the rest": 8}, "shares_of_the_highest_filled_state_percent": {"Co 3d": 81, "S 3p": 17, "the rest": 2}, "shares_of_the_lowest_empty_state_percent": {"Co 3d": 47, "S 3p": 34, "the rest": 18}, "other_spins_edge_below_the_valence_band_top_eV": 0.19, "other_spins_edge_above_the_conduction_band_bottom_eV": 0.13, "top_and_bottom_have_opposite_spins": true}, "structure": {"cell": {"a": 5.678, "b": 9.705, "c": 13.4}, "sites": [["K", "8i", 0, 0, 0.3411], ["Co", "4a", 0, 0, 0], ["Co", "8e", 0.25, 0.25, 0], ["S", "16m", 0, 0.1668, 0.11]], "relaxed_in": "r²SCAN", "starting_structure": "a calculated one from the Alexandria database"}, "ground_state": {"method": "r²SCAN", "program": "our DFT code", "energy_above_hull_meV_per_atom": 28, "magnetic_order": "ferromagnetic", "kind_of_order_is_decided_in_this_method": false}, "notes_on_the_results": {"notes": ["The highest energy at which K 3p holds most of the states is −13.81 eV, with no empty range between that and the next filled states.", "The remaining notes are on the crystal's structure and ground state.", "The crystal lies 28 meV per atom above another structure of this formula, one built by analogy with a form of K₂Mn₃S₄, in space group P2/c.", "The magnetic order is undecided, since the lowest states are too close to rank with confidence.", "The gap depends on the order: in r²SCAN and on the same k-points, another state, with opposed spins and no net moment, has a gap that is 0.14 eV wider.", "Without a U, the gap in r²SCAN of a compound with moments on an open d shell can be several times too narrow."]}, "run_times": {"this_property": ["Our DFT code, r²SCAN single point with density of states (9 atoms, 6×6×6 k-mesh, 12×12×12 k-mesh for the density of states, spin-polarised): 61 s on 16 vCPUs (Intel Xeon)."]}}